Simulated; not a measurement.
{"series": "Ions by the loss of L from Ru(chd)L (L neutral), in the gas", "what_changes": "the ligand L", "about": "These values are gathered from the members' own records, and the series may have further members that aren't given here. A pair of members is compared in the methods that have both. The methods disagree on it if two put it in opposite orders, each by more than any stated margin, and it's otherwise too close to tell if one is within that margin. Signs are counted likewise. A percentage is null where the mean size is within the margin. Agreement between methods doesn't show that they're right.", "quantities": [{"quantity": "the threshold at 0 K of dissociative ionisation, in eV", "methods_and_checks": ["A threshold is the least energy that an electron has to bring for the parts at rest, with no barrier or resonance calculated, and a negative one means that the step gives out energy. Single points in PySCF, in a triple-zeta basis with diffuse functions (quadruple zeta for CCSD(T)), on ωB97X-D3(BJ) structures, with a shared spin–orbit shift and, unless the value is vertical, zero-point energy. A member may never have been made. Each ion has the lowest form that any start reached. Other isomers weren't searched for, and may lie lower. The check that follows covers only the members that are marked as within it. On 16 measured thresholds of dissociative ionisation (of halomethanes, three hydrides and three carbonyls), ωB97M-V is off by a mean of 0.25 eV (2.1%), which passes the limit of 3% that was set beforehand, as do its trends."], "members": [{"member": "e⁻ + Ru(C6H6)(chd) → Ru(chd)⁺ + C6H6 + 2 e⁻ (L = C6H6, benzene)", "ωB97M-V": 9.09, "PBE0-D3(BJ)": 9.07, "r²SCAN-D4": 9.17, "B2GP-PLYP-D3(BJ)": 9.71}, {"member": "e⁻ + Ru(PhEt)(chd) → Ru(chd)⁺ + PhEt + 2 e⁻ (L = PhEt, ethylbenzene)", "ωB97M-V": 9.22, "PBE0-D3(BJ)": 9.18, "r²SCAN-D4": 9.27, "B2GP-PLYP-D3(BJ)": 9.84}, {"member": "e⁻ + Ru(chd)(CO) → Ru(chd)⁺ + CO + 2 e⁻ (L = CO, carbonyl)", "note": "ωB97M-V lies 0.33 eV outside the other functionals' range for this value, so the main value is unsure. In smaller compounds of transition metals where it did so, CCSD(T) usually lay towards the others.", "ωB97M-V": 8.17, "PBE0-D3(BJ)": 8.5, "r²SCAN-D4": 8.73, "B2GP-PLYP-D3(BJ)": 8.73}], "agreement": {"margin": 0.05, "all methods": {"on_each_member's_sign": {"agree": 3, "disagree": 0}, "on_each_pair's_order": {"agree": 3, "disagree": 0}}, "PBE0-D3(BJ) against ωB97M-V": {"on_each_member's_sign": {"agree": 3, "disagree": 0}, "on_each_pair's_order": {"agree": 3, "disagree": 0}, "mean_difference": 0.09, "mean_absolute_difference_as_percent_of_the_mean_size": 1.5, "mean_absolute_difference_in_changes_between_members_as_percent_of_their_mean_size": 35.2}, "r²SCAN-D4 against ωB97M-V": {"on_each_member's_sign": {"agree": 3, "disagree": 0}, "on_each_pair's_order": {"agree": 3, "disagree": 0}, "mean_difference": 0.23, "mean_absolute_difference_as_percent_of_the_mean_size": 2.6, "mean_absolute_difference_in_changes_between_members_as_percent_of_their_mean_size": 48.6}, "B2GP-PLYP-D3(BJ) against ωB97M-V": {"on_each_member's_sign": {"agree": 3, "disagree": 0}, "on_each_pair's_order": {"agree": 3, "disagree": 0}, "mean_difference": 0.6, "mean_absolute_difference_as_percent_of_the_mean_size": 6.8, "mean_absolute_difference_in_changes_between_members_as_percent_of_their_mean_size": 5.7}}}, {"quantity": "the threshold at 0 K of dissociative attachment, with the electron on what remains, in eV", "methods_and_checks": ["A threshold is the least energy that an electron has to bring for the parts at rest, with no barrier or resonance calculated, and a negative one means that the step gives out energy. Single points in PySCF, in a triple-zeta basis with diffuse functions (quadruple zeta for CCSD(T)), on ωB97X-D3(BJ) structures, with a shared spin–orbit shift and, unless the value is vertical, zero-point energy. A member may never have been made. Each ion has the lowest form that any start reached. Other isomers weren't searched for, and may lie lower. Thresholds of attachment aren't checked against measurements."], "members": [{"member": "e⁻ + Ru(C6H6)(chd) → Ru(chd)⁻ + C6H6 (L = C6H6, benzene)", "ωB97M-V": 2.75, "PBE0-D3(BJ)": 2.63, "r²SCAN-D4": 2.62, "B2GP-PLYP-D3(BJ)": 3.11}, {"member": "e⁻ + Ru(PhEt)(chd) → Ru(chd)⁻ + PhEt (L = PhEt, ethylbenzene)", "ωB97M-V": 2.88, "PBE0-D3(BJ)": 2.74, "r²SCAN-D4": 2.72, "B2GP-PLYP-D3(BJ)": 3.25}, {"member": "e⁻ + Ru(chd)(CO) → Ru(chd)⁻ + CO (L = CO, carbonyl)", "ωB97M-V": 1.83, "PBE0-D3(BJ)": 2.06, "r²SCAN-D4": 2.18, "B2GP-PLYP-D3(BJ)": 2.14}], "agreement": {"margin": 0.05, "all methods": {"on_each_member's_sign": {"agree": 3, "disagree": 0}, "on_each_pair's_order": {"agree": 3, "disagree": 0}}, "PBE0-D3(BJ) against ωB97M-V": {"on_each_member's_sign": {"agree": 3, "disagree": 0}, "on_each_pair's_order": {"agree": 3, "disagree": 0}, "mean_difference": -0.01, "mean_absolute_difference_as_percent_of_the_mean_size": 6.6, "mean_absolute_difference_in_changes_between_members_as_percent_of_their_mean_size": 35.2}, "r²SCAN-D4 against ωB97M-V": {"on_each_member's_sign": {"agree": 3, "disagree": 0}, "on_each_pair's_order": {"agree": 3, "disagree": 0}, "mean_difference": 0.02, "mean_absolute_difference_as_percent_of_the_mean_size": 8.6, "mean_absolute_difference_in_changes_between_members_as_percent_of_their_mean_size": 48.6}, "B2GP-PLYP-D3(BJ) against ωB97M-V": {"on_each_member's_sign": {"agree": 3, "disagree": 0}, "on_each_pair's_order": {"agree": 3, "disagree": 0}, "mean_difference": 0.347, "mean_absolute_difference_as_percent_of_the_mean_size": 13.9, "mean_absolute_difference_in_changes_between_members_as_percent_of_their_mean_size": 5.7}}}]}